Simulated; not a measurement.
{"formula": "K4Pa3TaN8", "space_group": "R-3m", "property": "effective masses", "method": {"name": "r²SCAN without spin–orbit coupling or phonons, as the bare bands' conductivity masses, averaged over each edge's carriers at 300 K", "program": "The DFT code and BoltzTraP2 26.3.1"}, "notes": ["A carrier's mass is the harmonic mean over directions.", "The distance to the next band is the least at one k-point, among the states within 0.1 eV of the edge.", "The calculated cell is nearly 4 copies of a smaller one. That folds the bands, so the next band can be the same one, brought from another wavevector.", "In reality an actinide's 5f bands are much changed by spin–orbit coupling and by correlation, which are left out, so the figures for any edge that is made of them are only a rough guide.", "The remaining notes are on the crystal's structure and ground state.", "Few compounds of Pa have been made, so a missing competing phase is likelier than usual.", "The gap in r²SCAN is typically 20 to 30% too narrow, by our tests.", "With spin–orbit coupling a gap in r²SCAN is usually too narrow, so it needn't be nearer the real one than the gap without."], "caution": "Some of these results are doubtful; see the notes after them.", "structure": {"cell": {"a": 6.965, "c": 19.159}, "sites": [["K", "3a", 0, 0, 0], ["K", "9e", 0.5, 0, 0], ["Pa", "9d", 0.5, 0, 0.5], ["Ta", "3b", 0, 0, 0.5], ["N", "6c", 0, 0, 0.2217], ["N", "18h", 0.1579, 0.8421, 0.5547]], "relaxed_in": "r²SCAN", "starting_structure": "a calculated one from the Alexandria database"}, "values": {"electron_mass_mₑ": 4.0, "electron_masses_by_direction_mₑ": {"in the ab plane": 4.5, "along c": 3.3}, "electron_density_of_states_mass_mₑ": 8.0, "effective_density_of_conduction_states_at_300_K_per_cm3": 5.6e+20, "distance_to_the_next_conduction_band_eV": 0.06, "hole_mass_mₑ": 0.85, "hole_masses_by_direction_mₑ": {"in the ab plane": 0.62, "along c": 3.9}, "hole_density_of_states_mass_mₑ": 1.7, "effective_density_of_valence_states_at_300_K_per_cm3": 5.7e+19, "distance_to_the_next_valence_band_eV": 0.0}, "ground_state": {"method": "r²SCAN", "program": "dft", "energy_above_hull_meV_per_atom": 65, "magnetic_order": "none"}, "notes_on_the_results": {"notes": ["Two bands meet at the valence top, to within 5 meV."], "on_the_method": {"known_error": "We have no test on bands as narrow as its electrons', whose masses depend strongly on the functional, and whose real carriers often hop as small polarons."}}, "run_times": {"this_property": ["r²SCAN single point with band energies (16 atoms, 50 k-points, bands at 32 k-points): 14 s on 4 vCPUs (Intel Xeon).", "r²SCAN single point with band energies, 4 runs (16 atoms, 50 k-points): from 14 s to 44 s (both of those: bands at 320 k-points) on 16 vCPUs (Intel Xeon), summing to 92 s.", "BoltzTraP2, band interpolation and Boltzmann transport (16 atoms, 6 bands, 438 irreducible k-points): 4 s on 4 vCPUs (AMD EPYC).", "Together these used 26 vCPU-minutes."]}}